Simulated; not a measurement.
{"formula": "Fe6Zn2CN", "space_group": "C2/m", "property": "orbital make-up of the electronic states", "method": {"name": "r²SCAN, with Löwdin's projections of the states", "program": "our DFT code", "known_error": "In our tests on 61 crystals, our DFT code and VASP agreed within 0.05 eV on a centre and 1 point on a share nine times in ten, but another choice of orbitals often changes a share by 10 to 60% of itself, and typically moves a centre by 0.1 eV, or by 0.3 for an early metal's d and 0.7 for a metal's p."}, "notes": ["Our DFT code projects the states on free atoms' orbitals, made orthogonal by Löwdin's method, and our own script averages over energy, so counts and shares are approximate.", "A shell's centre is the mean energy of the middle 80% of its filled states, over all its element's atoms, and its marks are the means around their 10% and 90% points. Its count includes its share of the bonds, so a formally empty shell has one too.", "What a shell has below the lowest energy that is counted, as in the 2s bands of N, O and F, is left out, so its count can be short.", "In our tests against measurement (in arXiv:1505.05245 and arXiv:2007.11150), r²SCAN put the d states of Zn and Cd 1.6 to 3.2 eV too high.", "Energies are from the Fermi level, and states are counted down to −12 eV, or −17 for Zn 3d. A shell may have gaps between its marks, so its centre is a mean and needn't be a level. Weight in a distant band can pull a mark far out, and the centre too.", "Densities of states are of both spins, and are converged to about 5%, except beside narrow peaks and in dips. Those at the Fermi level are averaged over about 0.1 eV, so beside a steep edge they take in its tail.", "The rest of the states lies in shells that aren't named, such as most elements' outer s, or in no orbital, as between the atoms. Most metals' empty p shells aren't projected on, so their neighbours' counts and shares take in part of that weight.", "The remaining notes are on the crystal's structure and ground state.", "r²SCAN can give a metal moments that are too large, or that the real one lacks, and can choose the wrong order."], "caution": "The crystal's structure or ground state is in some doubt; see the notes after the results.", "structure": {"cell": {"a": 5.55, "b": 5.291, "c": 7.66, "beta": 93.73}, "sites": [["Fe", "4e", 0.25, 0.25, 0], ["Fe", "4f", 0.25, 0.25, 0.5], ["Fe", "4i", 0.0012, 0, 0.7496], ["Zn", "4i", 0.498, 0, 0.2474], ["C", "2a", 0, 0, 0], ["N", "2c", 0, 0, 0.5]], "relaxed_in": "r²SCAN", "starting_structure": "a calculated one, made by putting other elements into a structure from the Materials Project or the Crystallography Open Database and relaxing it with the learned potential PET-OMat"}, "values": {"filled_shells": {"Fe 3d": {"electrons_per_atom": 6.7, "centre_eV": -2.99, "lower_mark_eV": -5.7, "upper_mark_eV": -0.9}, "Zn 3d": {"electrons_per_atom": 10.0, "centre_eV": -7.44, "lower_mark_eV": -7.7, "upper_mark_eV": -7.1}, "C 2p": {"electrons_per_atom": 3.7, "centre_eV": -5.43, "lower_mark_eV": -7.7, "upper_mark_eV": -2.3}, "N 2p": {"electrons_per_atom": 4.4, "centre_eV": -7.1, "lower_mark_eV": -8.6, "upper_mark_eV": -3.5}}, "states_at_the_fermi_level_per_eV_per_atom": 0.51, "mean_states_per_eV_per_atom_in_ranges_from_the_fermi_level": {"−1.5 to 0 eV": 0.67, "−0.3 to 0 eV": 0.41, "0 to 0.3 eV": 0.51, "0 to 1.5 eV": 0.79}, "shares_at_the_fermi_level_percent": {"Fe 3d": 86, "N 2p": 2, "C 2p": 1, "the rest": 11}, "states_at_the_fermi_level_per_eV_per_atom_of_its_element": {"Fe 3d": 0.74, "Zn 3d": 0.011, "C 2p": 0.067, "N 2p": 0.078}}, "ground_state": {"method": "r²SCAN", "program": "our DFT code", "energy_above_hull_meV_per_atom": 62, "magnetic_order": "antiferromagnetic"}, "notes_on_the_results": {"notes": ["Within 1.5 eV of the Fermi level the density of states, per eV and atom and averaged over about 0.1 eV, is highest (1.33) at +1.40 eV. Within 1.5 eV of the Fermi level it is lowest (0.33) at −0.30 eV.", "The remaining notes are on the crystal's structure and ground state.", "The crystal's relaxation began in space group P4/mmm with 10 atoms in the primitive cell, and didn't keep that symmetry.", "Against the structure on which the magnetic orders were first compared, the lowest one's relaxation strains the crystal by up to 5.2%."]}, "run_times": {"this_property": ["Our DFT code, r²SCAN single point with density of states (20 atoms, 245 k-points, 1,404-point k-mesh for the density of states, spin-polarised): 3.5 min on 16 vCPUs (AMD EPYC)."]}}